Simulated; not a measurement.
{"film": "amorphous Sc₂O₃", "gas": "H₂", "method": "Plane-wave PAW DFT in VASP 6.6.1, at Γ, in fixed periodic cells with one neutral molecule or atom of the gas. The learned potential PET-MAD-S 1.6, with D3, proposed the sites and paths, and chose the optimiser's steps. Any structure here was then relaxed on r²SCAN+rVV10's own forces, with a cutoff of 400 eV and VASP's standard PAW datasets for most non-metals. Those settings also gave the vibrations, and leave multiple bonds such as N₂'s about 1% too long. Energies are single points at those structures, with more accurate datasets and a cutoff of 600 eV, in r²SCAN+rVV10, rev-vdW-DF2, PBE0-D3(BJ) and r²SCAN. The last lacks long-range dispersion, and any of them may prefer another site or path than the first's. Spin is assumed to be absent. Energies have no zero-point or thermal term, unless they say so.", "cells": "The film is modelled by 6 periodic cells, with no surface, which were chosen from 11 for a low energy and a wide gap. First the learned potential PET-MAD-S 1.6 quenched them from the melt at a median of about 300 K/ps, with springs to keep hot anions from pairing. r²SCAN, in an earlier build of our DFT code, then aged each by keeping whichever of over 100 local disturbances lowered it, and r²SCAN+rVV10 relaxed it to zero stress. This case tried 5 of them, with their atoms relaxed again in VASP.", "check_against_measurements": "This case has no verdict of its own. r²SCAN+rVV10's medians, with zero-point energy, were compared with measurements by marks that were set beforehand. Plain, melt-quenched amorphous SiO₂ passes, against silica glass. For He, Ne, H₂, O₂, Ar and N₂ the barriers to diffusion are off by 0.11 eV (14%) on average, and the permeabilities, at 200 to 1,000 °C, by a factor of 5. With Kr too, the permeabilities' activation energies are off by 0.16 eV (19%). Ar's barriers are too high, and O₂'s and N₂'s too low. SiO₂ of ordinary density that was built by bond switching is too open: its permeabilities are about 30 times too high, and their activation energies just miss their mark of 25%. A looser set of four barriers to diffusion, whose real films may differ from these cells, is off by 44%, and misses its mark of 35%. He's in amorphous ZrSiO₄ is within 1%, and water's is too low by under 10% in SiO₂ and by about a quarter in porous SiCOH, but H₂'s in hydrogenated carbon is six times too high. Against membranes that probably have pores or defects, with no mark, the activation energies of He and H₂ in SiC:H are six to eight times too high, and in the most methylated SiCOH, He's is about 20% too high and CO₂'s a third of the measured one. So a deposited film may pass a gas far more easily than these cells do.", "known_errors": "These are of the barrier to permeation in r²SCAN+rVV10, with percentages of the values' mean size. A case's cells scatter by 0.42 eV (37%) on average, as a standard deviation, so a median of five is itself rough. In cells of 22 films, nearly all of light elements, eight k-points or single points in a second code (our DFT code) each moved it by under 0.01 eV (under 1%) on average. Relaxing at the final settings moved it by 0.02 eV (1%), mostly through one cell that fell by a fifth. In the learned potential, eight copies of the cell with one molecule lowered it by 0.04 eV (3%) on average, and by up to 0.12 eV, in the 20 that converged. A harder search from another seed gave the same value, to 0.03 eV, in 24 of 28 cells, a lower one in two, a higher one in one, and no path in one. ", "film_alone": {"atoms_in_a_cell": {"O": 63, "Sc": 42}, "density_g_per_cm3": 3.84, "median_gap_at_Γ_eV": {"r²SCAN+rVV10": 4.22, "rev-vdW-DF2": 3.73, "PBE0-D3(BJ)": 6.22, "r²SCAN": 4.23}}, "definitions": "A cell's path is the lowest that was found on which the gas can go on without end, in any one direction, through the periodic film. A window is a narrow place between two voids, and a top is a maximum of the energy along a path. The barrier to permeation is the highest top's energy minus the free gas's, and is negative where the whole path lies below that. The barrier to diffusion is that top's energy minus the cell's lowest site's, for a gas that has come to equilibrium among the sites. The gas has to stay whole, with no new covalent bond, though it may bind to a metal's ion, and H₂O, NH₃, HF and H₂ to any cation. Nothing here includes pinholes, cracks, grain boundaries, pores wider than a cell or transport after a reaction, any of which can carry far more in a real film. The potential searched the windows, dropping any hop in which the gas reacts, and it alone shows that a path joins up. DFT converged those of its tops that could be the highest, and their rivals, and then relaxed to both sides of the highest. A ring is a loop of the film's bonds at that top. The gas is followed in straight lines from the top to the minima on both sides, and may cross the smallest ring well before or after the top, which counts only if that ring is still whole. A larger ring is also named if one was found around the gas at the top. A top's lowest vibration is taken for the one along the path, and is left out. The gas's vibrations are harmonic, with the film held. One whose force constant is negative or under 0.05 eV/Å² is listed as soft, and is raised to that wherever it's used. The film's strain energy is that of its atoms as they stand, with the gas taken away, minus the relaxed film's. Two of the film's atoms count as bonded up to 0.33 Å beyond their covalent radii's sum, but not a metal to a metal, Si or Ge, nor two cations that only share an edge. A bond is listed as broken or made only if their distance also changes by more than 0.5 Å.", "cells_with_a_value": 5, "doubts": ["Some of these results are doubtful; see the notes after them."], "median_barrier_to_permeation_eV": {"r²SCAN+rVV10": 1.91, "rev-vdW-DF2": 1.95, "PBE0-D3(BJ)": 1.83, "r²SCAN": 2.03}, "methods_with_dispersion_agree_on_that": {"on_the_sign": true, "spread_eV": 0.12, "as_a_percent_of_r²SCAN+rVV10's": 6}, "median_barrier_to_diffusion_eV": {"r²SCAN+rVV10": 1.36, "rev-vdW-DF2": 1.29, "PBE0-D3(BJ)": 1.39, "r²SCAN": 1.35}, "r²SCAN+rVV10's_medians_with_the_gas's_zero-point_energy_eV": {"permeation": 2.17, "diffusion": 1.37}, "rough_permeability": {"about": "By transition-state theory at each cell's highest top alone: (kT/h) × (q_top/q_gas) × exp(−E/kT) × L²/(3V) ÷ RT. E is the barrier to permeation with no zero-point energy, L the path's repeat and V the cell's volume. q_top is the partition function of the gas's vibrations there, less the lowest, and q_gas the free ideal gas's in a unit volume, both from the bottoms of their wells. Every method takes r²SCAN+rVV10's vibrations. For a dilute gas, the flux through a film is this times the difference in pressure, divided by the thickness. It leaves out other paths and tops, tunnelling, the film's own motion and any change in the film on heating. It's therefore uncertain by a power of ten at best, and by many where the barrier is high, the film is cold or the cells differ.", "median_log10_of_mol_per_m_s_Pa": {"25 °C": {"r²SCAN+rVV10": -49.5, "rev-vdW-DF2": -50.2, "PBE0-D3(BJ)": -48.1, "r²SCAN": -51.4}, "200 °C": {"r²SCAN+rVV10": -36.3, "rev-vdW-DF2": -36.8, "PBE0-D3(BJ)": -35.5, "r²SCAN": -37.6}, "400 °C": {"r²SCAN+rVV10": -29.7, "rev-vdW-DF2": -30.0, "PBE0-D3(BJ)": -29.1, "r²SCAN": -30.6}}, "r²SCAN+rVV10's_in_each_cell": {"25 °C": [-50.5, -41.1, -49.5, -50.4, -46.9], "200 °C": [-36.9, -31.0, -36.3, -36.9, -34.7], "400 °C": [-30.1, -25.9, -29.7, -30.1, -28.5]}}, "by_cell": {"cell 1": {"search": "The potential tried 74 windows and relaxed 90 hops among 56 sites, in 53,727 force calls. The path repeats after 11.0 Å. DFT was run at 3 of its 13 tops, and at 7 of rival paths.", "highest_top": {"energy_above_the_free_gas_eV": {"r²SCAN+rVV10": 2.03, "rev-vdW-DF2": 2.05, "PBE0-D3(BJ)": 1.92, "r²SCAN": 2.15}, "r²SCAN+rVV10": {"it_is": "a converged saddle", "zero-point_energy_above_the_free_gas's_eV": 0.21, "gas's_wavenumbers_per_cm": [540, 850, 980, 1120, 4220], "gas's_bonds_Å": [0.747], "nearest_contacts_Å": "H···O 1.87, H···O 1.99, H···O 2.13, H···Sc 2.20, H···Sc 2.25, H···O 2.38", "gas's_Bader_charge": -0.04, "from_its_centre_to_the_untouched_film's_nearest_atom_Å": 1.83, "film's_largest_move_Å": "O 0.43", "film's_strain_energy_eV": 0.64, "film's_bonds_changed": {"broken": {"Sc–O": 1}}, "gas's_atoms_from_its_centre_Å": "H 0.19 0.06 -0.32; H -0.19 -0.06 0.32", "film's_atoms_within_4_Å_of_that_centre": "O -0.67 1.32 -1.39; O 1.20 0.22 1.71; O -0.76 -1.96 -0.47; Sc 0.17 2.14 0.61; Sc 1.05 -1.79 0.89; Sc -1.76 -0.59 -1.60; O 2.17 0.43 -1.59; O -1.28 1.87 2.02; Sc 0.99 1.72 -2.54; Sc -0.37 0.38 3.19; O -1.78 -0.96 2.52; O 1.94 -2.44 -0.87; Sc -2.08 -2.33 1.05; O 1.81 2.83 -0.52; O -3.32 -1.13 -0.07; Sc 3.28 1.37 -0.21; O -0.64 -1.44 -3.20; O -0.25 -3.01 1.99; Sc 0.29 -3.04 -2.06; O -3.23 0.92 -1.77; O -0.72 3.88 0.16; O 1.29 3.14 2.05; Sc 3.28 -1.18 -1.92; Sc -2.10 2.53 -2.27"}}, "barrier_to_diffusion_eV": {"r²SCAN+rVV10": 1.36, "rev-vdW-DF2": 1.29, "PBE0-D3(BJ)": 1.39, "r²SCAN": 1.35}, "the_step_across_that_top_in_r²SCAN+rVV10": {"gas's_move_Å": 3.0, "film's_largest_move_Å": 0.2, "smallest_ring_found_that_the_gas_passes_through": "Sc₃O₃", "top_above_the_minima_on_its_two_sides,_at_the_relaxations'_settings_eV": [1.3, 1.04]}}, "cell 2": {"search": "The potential tried 71 windows and relaxed 23 hops among 38 sites, in 16,397 force calls. The path repeats after 10.9 Å. DFT was run at 3 of its 4 tops, and at 1 of rival paths.", "highest_top": {"energy_above_the_free_gas_eV": {"r²SCAN+rVV10": 1.48, "rev-vdW-DF2": 1.52, "PBE0-D3(BJ)": 1.37, "r²SCAN": 1.59}, "r²SCAN+rVV10": {"it_is": "the highest of a few structures that were relaxed across the path, as no saddle converged near the proposed one", "zero-point_energy_above_the_free_gas's_eV": 0.2, "gas's_wavenumbers_per_cm": [640, 840, 1040, 1250, 3860], "gas's_bonds_Å": [0.769], "nearest_contacts_Å": "H···O 1.69, H···O 2.08, H···Sc 2.10, H···Sc 2.12, H···O 2.13, H···O 2.24", "gas's_Bader_charge": -0.04, "from_its_centre_to_the_untouched_film's_nearest_atom_Å": 1.6, "film's_largest_move_Å": "O 0.55", "film's_strain_energy_eV": 0.64, "film's_bonds_changed": "none", "gas's_atoms_from_its_centre_Å": "H 0.02 0.22 0.32; H -0.02 -0.22 -0.32", "film's_atoms_within_4_Å_of_that_centre": "O -0.26 -1.76 -0.97; Sc -1.94 -0.65 0.38; O 2.07 -0.31 0.13; Sc -0.23 2.15 -0.51; O -1.72 1.29 0.71; O 0.94 2.05 1.20; O 0.86 1.37 -2.13; Sc 1.69 -2.07 -0.71; O -1.12 -2.07 1.71; Sc 2.44 0.71 1.83; Sc 2.69 0.63 -1.56; O -2.77 -0.69 -1.43; Sc -0.43 1.62 2.74; O -1.71 2.24 -2.09; O 1.90 -2.84 1.14; Sc -1.63 -2.63 -2.02; O 1.31 0.73 3.51; O 2.85 -1.19 -2.24; O -1.70 0.19 3.58"}}, "barrier_to_diffusion_eV": {"r²SCAN+rVV10": 1.07, "rev-vdW-DF2": 1.02, "PBE0-D3(BJ)": 1.05, "r²SCAN": 1.06}, "the_step_across_that_top_in_r²SCAN+rVV10": {"gas's_move_Å": 5.0, "film's_largest_move_Å": 0.4, "smallest_ring_found_that_the_gas_passes_through": "Sc₄O₄", "top_above_the_minima_on_its_two_sides,_at_the_relaxations'_settings_eV": [1.07, 0.96]}}, "cell 3": {"search": "The potential tried 71 windows and relaxed 51 hops among 47 sites, in 33,188 force calls. The path repeats after 10.7 Å. DFT was run at 2 of its 4 tops, and at 0 of rival paths.", "highest_top": {"energy_above_the_free_gas_eV": {"r²SCAN+rVV10": 1.91, "rev-vdW-DF2": 1.95, "PBE0-D3(BJ)": 1.83, "r²SCAN": 2.03}, "r²SCAN+rVV10": {"it_is": "a converged saddle", "zero-point_energy_above_the_free_gas's_eV": 0.26, "gas's_wavenumbers_per_cm": [770, 1010, 1220, 1480, 4040], "gas's_bonds_Å": [0.756], "nearest_contacts_Å": "H···Sc 1.94, H···Sc 1.99, H···O 2.03, H···O 2.09, H···O 2.18, H···O 2.27", "gas's_Bader_charge": -0.04, "from_its_centre_to_the_untouched_film's_nearest_atom_Å": 1.8, "film's_largest_move_Å": "O 0.24", "film's_strain_energy_eV": 0.46, "film's_bonds_changed": "none", "gas's_atoms_from_its_centre_Å": "H -0.22 0.27 -0.14; H 0.22 -0.27 0.14", "film's_atoms_within_4_Å_of_that_centre": "Sc -0.90 -1.48 -0.90; Sc -0.26 0.54 1.89; O 1.14 1.56 0.65; O 0.35 -0.28 -2.07; O -1.23 -1.50 1.20; Sc 1.75 0.97 -1.22; O 0.74 -2.45 -0.23; O -2.24 0.07 -1.50; O 1.46 -0.45 2.37; O -2.20 1.08 1.71; O 0.37 2.48 -1.76; Sc -1.05 1.28 -2.77; Sc -3.25 0.99 -0.03; Sc 2.63 -1.77 1.22; O 3.46 -0.49 -0.39; Sc -0.12 -3.39 1.43; Sc 2.26 1.80 2.40; O 0.39 1.94 3.22; Sc 1.12 3.65 -0.02; Sc -2.80 -0.93 2.52; O -2.31 -2.76 -1.47; O -0.55 3.76 1.10; O -3.85 -1.04 0.28"}}, "barrier_to_diffusion_eV": {"r²SCAN+rVV10": 1.81, "rev-vdW-DF2": 1.78, "PBE0-D3(BJ)": 1.79, "r²SCAN": 1.8}, "the_step_across_that_top_in_r²SCAN+rVV10": {"gas's_move_Å": 3.6, "film's_largest_move_Å": 0.8, "smallest_ring_found_that_the_gas_passes_through": "Sc₃O₃", "top_above_the_minima_on_its_two_sides,_at_the_relaxations'_settings_eV": [1.23, 1.12]}}, "cell 4": {"search": "The potential tried 74 windows and relaxed 130 hops among 60 sites, in 70,971 force calls. The path repeats after 11.0 Å. DFT was run at 2 of its 6 tops, and at 14 of rival paths.", "highest_top": {"energy_above_the_free_gas_eV": {"r²SCAN+rVV10": 2.02, "rev-vdW-DF2": 2.05, "PBE0-D3(BJ)": 2.0, "r²SCAN": 2.15}, "r²SCAN+rVV10": {"it_is": "a converged saddle", "zero-point_energy_above_the_free_gas's_eV": 0.2, "gas's_wavenumbers_per_cm": [710, 830, 1070, 1470, 3540], "gas's_bonds_Å": [0.787], "nearest_contacts_Å": "H···O 1.59, H···Sc 2.06, H···O 2.06, H···Sc 2.09, H···Sc 2.36, H···O 2.37", "gas's_Bader_charge": -0.07, "from_its_centre_to_the_untouched_film's_nearest_atom_Å": 1.4, "film's_largest_move_Å": "O 0.97", "film's_strain_energy_eV": 1.14, "film's_bonds_changed": {"broken": {"Sc–O": 1}, "made": {"Sc–O": 2}}, "gas's_atoms_from_its_centre_Å": "H -0.14 0.37 0.02; H 0.14 -0.37 -0.02", "film's_atoms_within_4_Å_of_that_centre": "O 0.53 -1.77 0.61; Sc -0.12 -0.31 2.02; Sc -1.02 0.41 -1.87; O 0.63 1.77 -1.28; O -2.30 -0.94 -0.87; O -0.55 1.64 2.03; O -2.02 1.68 -0.59; Sc -0.27 2.70 0.35; Sc -1.31 -2.49 0.14; O 0.25 -0.73 -2.90; Sc 2.61 1.06 -1.13; O -1.81 -1.61 1.85; O 1.81 0.06 2.53; O 2.82 -1.32 -1.20; Sc 1.97 -2.80 -0.19; Sc -3.72 0.48 -0.09"}}, "barrier_to_diffusion_eV": {"r²SCAN+rVV10": 1.89, "rev-vdW-DF2": 1.85, "PBE0-D3(BJ)": 1.88, "r²SCAN": 1.88}, "the_step_across_that_top_in_r²SCAN+rVV10": {"gas's_move_Å": 5.0, "film's_largest_move_Å": 0.3, "smallest_ring_found_that_the_gas_passes_through": "Sc₄O₄", "top_above_the_minima_on_its_two_sides,_at_the_relaxations'_settings_eV": [1.19, 1.27]}}, "cell 5": {"search": "The potential tried 71 windows and relaxed 93 hops among 70 sites, in 54,763 force calls. The path repeats after 10.9 Å. DFT was run at 4 of its 13 tops, and at 6 of rival paths.", "highest_top": {"energy_above_the_free_gas_eV": {"r²SCAN+rVV10": 1.8, "rev-vdW-DF2": 1.85, "PBE0-D3(BJ)": 1.73, "r²SCAN": 1.91}, "r²SCAN+rVV10": {"it_is": "a converged saddle", "zero-point_energy_above_the_free_gas's_eV": 0.22, "gas's_wavenumbers_per_cm": [700, 890, 1120, 1190, 4010], "gas's_bonds_Å": [0.756], "nearest_contacts_Å": "H···O 1.76, H···Sc 2.09, H···O 2.14, H···Sc 2.15, H···O 2.20, H···Sc 2.22", "gas's_Bader_charge": -0.06, "from_its_centre_to_the_untouched_film's_nearest_atom_Å": 1.71, "film's_largest_move_Å": "O 0.41", "film's_strain_energy_eV": 0.48, "film's_bonds_changed": "none", "gas's_atoms_from_its_centre_Å": "H 0.38 0.04 -0.01; H -0.38 -0.04 0.01", "film's_atoms_within_4_Å_of_that_centre": "O -1.58 -0.94 0.91; Sc -0.16 0.57 2.00; O 0.09 1.25 -1.74; Sc 0.05 -2.15 0.53; O 0.50 -1.74 -1.44; O 1.01 -0.97 1.85; O 1.07 1.89 1.15; Sc 2.03 1.30 -0.56; Sc -0.75 -0.40 -2.49; O 3.07 -0.37 -0.80; Sc -1.68 2.36 -1.49; O -3.03 1.60 0.06; O -1.87 1.63 2.41; O -2.13 -1.94 -1.92; Sc -3.22 0.10 1.61; O -2.40 0.79 -2.64; Sc 2.54 -1.87 -2.10"}}, "barrier_to_diffusion_eV": {"r²SCAN+rVV10": 1.32, "rev-vdW-DF2": 1.28, "PBE0-D3(BJ)": 1.34, "r²SCAN": 1.31}, "the_step_across_that_top_in_r²SCAN+rVV10": {"gas's_move_Å": 4.1, "film's_largest_move_Å": 0.8, "smallest_ring_found_that_the_gas_passes_through": "Sc₄O₄", "top_above_the_minima_on_its_two_sides,_at_the_relaxations'_settings_eV": [0.66, 1.04]}}}, "notes_on_the_results": {"doubts": ["The gas broke up or bonded to the film in 118 of the learned potential's 1414 relaxations to a site, and in r²SCAN+rVV10's runs at 2 of 61 sites and tops. Those runs are left out. Many starts force it into tight places, so that share isn't a likelihood. Such a reaction could hold it more tightly, or carry it through in another form. A path also has to go round any hop in which it reacts, which can make the barrier far higher.", "The search in cell 4 stopped at its limit, so a lower path is more likely to have been missed there."]}, "run_times": ["r²SCAN+rVV10 relaxation and vibrations of the free gas, in VASP (2 atoms): 198 s on 16 vCPUs (AMD EPYC).", "single points in r²SCAN+rVV10, then rev-vdW-DF2, then r²SCAN, then PBE0-D3(BJ), in VASP, 16 runs (2 to 107 atoms): 162 to 6,314 s each on 16 vCPUs (AMD EPYC, Intel Xeon).", "r²SCAN+rVV10 relaxation of the film alone, in VASP, 10 runs (105 atoms): 303 to 1,128 s each on 16 vCPUs (AMD EPYC, Intel Xeon).", "the search for sites and paths with the learned potential PET-MAD-S 1.6, 5 runs (107 atoms): 2,535 to 10,217 s each on 16 vCPUs (AMD EPYC, Intel Xeon).", "r²SCAN+rVV10 relaxation of the gas at a site, in VASP, 19 runs (107 atoms): 263 to 866 s each on 16 vCPUs (AMD EPYC, Intel Xeon).", "r²SCAN+rVV10 search for the saddle at a top, in VASP, 42 runs (107 atoms): 547 to 4,341 s each on 16 vCPUs (AMD EPYC, Intel Xeon).", "r²SCAN+rVV10 relaxations from both sides of the highest top, in VASP, 5 runs (107 atoms): 2,062 to 3,849 s each on 16 vCPUs (AMD EPYC, Intel Xeon).", "single points in r²SCAN+rVV10, in VASP, 10 runs (105 atoms): 363 to 780 s each on 16 vCPUs (AMD EPYC, Intel Xeon).", "r²SCAN+rVV10 vibrations of the gas in the held film, in VASP, 10 runs (107 atoms): 759 to 1,488 s each on 16 vCPUs (AMD EPYC, Intel Xeon)."]}